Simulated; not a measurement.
{"formula": "LaB6", "space_group": "Pm-3m", "property": "vacancy", "of": {"defect": "B vacancy", "charge": 0}, "method": {"name": "r²SCAN supercell, relaxed in a fixed cell", "program": "dft", "known_error": "In 25 pure metals the vacancy's energy was 0.3 eV from the measured one on average and up to 1.1 eV off; no alloy or metallic compound was checked, and of magnetic compounds only two oxides, whose O vacancies were 0.3 and 0.9 eV too high."}, "notes": ["It is in a supercell of 63 atoms that repeats every 9.3 Å.", "Its cell was run without spin, so no moment was looked for.", "In the compound the chemical potential of B is at most its element's, and wherever it is lower, the vacancy costs less by as much."], "structure": {"cell": {"a": 4.153}, "sites": [["La", "1a", 0, 0, 0], ["B", "6f", 0.2, 0.5, 0.5]], "relaxed_in": "r²SCAN", "starting_structure": "a measured one from the Crystallography Open Database"}, "values": {"formation_energy_with_its_atom_put_in_its_element_eV": 3.35, "the_same_with_no_atom_moved_eV": 3.61, "element_as": "α-rhombohedral B (space group R-3m)", "change_of_net_moment_muB": null}, "ground_state": {"method": "r²SCAN", "program": "dft", "energy_above_hull_meV_per_atom": 0, "magnetic_order": "none"}, "notes_on_the_results": {"notes": ["Relaxing moves the nearest atoms: 5 B by 0.02 Å outwards.", "A learned potential (PET-OMat) gave DFT its first guess, and found no other low minimum by pushing the atoms around this vacancy."]}, "run_times": {"this_property": ["The learned potential PET-OMat, relaxations of a supercell with a vacancy (62 atoms, 1 defect position): 29 s on 16 vCPUs (AMD EPYC).", "r²SCAN relaxation in a fixed cell, 2 runs (3×3×3 k-mesh): 13 s (63 atoms, 4 steps) and 25 s (62 atoms, 5 steps) on 16 vCPUs.", "r²SCAN single point, 2 runs (7 atoms): 10 s (2,916 k-points) and 14 s (243 k-points) on 4 vCPUs (Intel Xeon).", "r²SCAN single point, 2 runs (62 atoms): 26 s (3×3×3 k-mesh) and 4.3 min (324 k-points) on 16 vCPUs (Intel Xeon).", "Together these used 95 vCPU-minutes.", "Its runs, timed or not, include those on the perfect crystal, but not any shared ones behind its element's energy."]}}